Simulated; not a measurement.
{"formula": "BaV2F8", "space_group": "C2/m", "property": "relaxed structure and formation energy", "method": {"name": "r²SCAN+U (U = 1 eV on V)", "program": "dft", "known_error": "On oxides and halides with a U in our tests, it missed measured formation enthalpies by 0.03 eV per atom and volumes by 1% on average. Its competing phases and elements may have used any of our builds. Put on one zero, their energies agreed within 0.13 meV per atom in nine of ten, but about one magnetic run in fifty ended in another state."}, "notes": ["A learned potential took the relaxation's first steps, and DFT finished it. No distortion of lower symmetry was looked for, except any that an order of spins or orbitals brings, so the crystal may be unstable against one.", "The hull is built from a list of measured and predicted phases of these elements, in the same method. Most of those were relaxed by a learned potential and then loosely by DFT, which in a few left the potential's cell as it was.", "The energies of the metals with a U, and of O₂, F₂ and Cl₂, each have a shift that is fitted to measured formation enthalpies.", "In our tests on fluorides of Cr and Co, the method favoured the metal's higher valence by about 0.2 eV per metal atom, which bears on the energy above the hull.", "A label such as F1 counts that element's sites, in the structure's order.", "The formation energy is relative to bcc Ba, V's fitted energy and F₂'s fitted energy.", "Our list of phases has no other structure of this formula, so none was compared.", "Its gap is called direct or indirect in the zone of the magnetic cell, which is twice as large as the crystal's primitive cell and folds its bands.", "In our tests on five chlorides and bromides, the gap in r²SCAN with a U was up to 1.5 eV too narrow. We have tested no fluoride, whose gap may be several eV too narrow.", "r²SCAN+U can choose the wrong magnetic order, or give one to a crystal that really has none.", "With a U, an order of the d orbitals can distort a crystal far more than it really does."], "caution": "Some of these results are doubtful; see the notes after them.", "structure": {"cell": {"a": 9.157, "b": 8.989, "c": 3.964, "beta": 114.57}, "sites": [["Ba", "2a", 0, 0, 0], ["V", "4h", 0, 0.3275, 0.5], ["F", "4g", 0, 0.3195, 0], ["F", "4i", 0.3494, 0, 0.3429], ["F", "8j", 0.1496, 0.1698, 0.6453]], "relaxed_in": "r²SCAN+U (U = 1 eV on V)", "before_relaxation": {"source": "a calculated one from the Alexandria database", "space_group": "Immm", "cell": {"a": 4.029, "b": 8.654, "c": 9.161}, "sites": [["Ba", "2a", 0, 0, 0], ["V", "4j", 0.5, 0, 0.3276], ["F", "4g", 0, 0.353, 0], ["F", "4i", 0, 0, 0.3187], ["F", "8l", 0, 0.3541, 0.3315]]}}, "values": {"formation_energy_eV_per_atom": -3.441, "energy_above_hull_meV_per_atom": 64, "band_gap_eV": 1.8, "gap_is_direct": true, "least_direct_gap_eV": 1.8, "density_g_per_cm3": 4.38, "volume_Å3_per_atom": 13.49, "magnetic_order": "antiferromagnetic", "kind_of_order_is_decided_in_this_method": true, "net_moment_μB_per_formula_unit": 0.0, "dimensions_of_bonding": 3, "is_polar": false, "nearest_neighbours_Å": {"V–F": 1.89, "Ba–F": 2.79}, "neighbours": {"Ba": "12 F at 2.79 to 2.91 Å [BaF₁₂ cuboctahedron]", "V": "6 F (2 at 1.89, 2 at 1.98 and 2 at 1.99 Å) [VF₆ octahedron, angles 78 to 100°]", "F1": "2 V at 1.98 Å (176° apart) and 1 Ba at 2.87 Å", "F2": "2 V at 1.99 Å (102° apart) and 1 Ba at 2.91 Å", "F3": "1 V at 1.89 Å and 2 Ba at 2.79 and 2.80 Å"}, "shortest_distances_of_other_pairs_Å": {"V–V": 3.1, "Ba–V": 3.55, "Ba–Ba": 3.96}, "lowest_mixture_of_other_formulas": [{"formula": "BaVF5", "space_group": "P2_12_12_1", "share_of_atoms": 0.636, "formation_energy_eV_per_atom": -3.684, "structure_is_by_analogy": true}, {"formula": "VF3", "space_group": "R-3c", "share_of_atoms": 0.364, "formation_energy_eV_per_atom": -3.192}], "energy_above_that_mixture_meV_per_atom": 64}, "notes_on_the_results": {"notes": ["The crystal's relaxation began in space group Immm with 11 atoms in the primitive cell, and didn't keep that symmetry.", "Through its 12 F, Ba shares faces with 2 Ba and 4 V, and corners with 4 V. Through its 6 F, V shares faces with 2 Ba, an edge with 1 V, and corners with 2 Ba and 2 V (V–F–V 176°).", "Occupations of the d shells' natural orbitals, out of 1 for each spin, with U = 1 eV on V: V, majority 0.99 × 2, 0.22, 0.18, 0.11 and minority 0.19, 0.16, 0.09, 0.08, 0.07.", "The electrons with a U may settle in several states, and this is the lowest that a search found in this cell. The orbitals with a U have less symmetry than the starting structure, and the atoms were free to follow."]}, "run_times": {"relaxation_and_ground_state": ["The learned potential PET-OMat, first guess at the structure, which DFT may not use (11 atoms): 8 s on 4 vCPUs (AMD EPYC).", "r²SCAN+U single point, 19 runs: from 10 s (11 atoms, 81 k-points, light settings) to 29 s (22 atoms, 36 k-points, spin-polarised, light settings) on 4 vCPUs (AMD EPYC), summing to 6.1 min.", "r²SCAN+U single point, 5 runs (22 atoms, spin-polarised): from 10 s (40 k-points, light settings) to 23 s (144 k-points) on 16 vCPUs (AMD EPYC), summing to 70 s.", "r²SCAN+U search for the lowest filling of the orbitals, 3 runs (spin-polarised, light settings): from 23 s (22 atoms, 9 k-points) to 2.0 min (11 atoms, 24 k-points) on 4 vCPUs (AMD EPYC), summing to 3.6 min.", "r²SCAN+U relaxation, 4 runs (11 atoms, spin-polarised): from 11 s (81 k-points, 5 steps) to 20 s (288 k-points, 2 steps) on 16 vCPUs (AMD EPYC), summing to 60 s.", "r²SCAN+U single point with band energies, 2 runs (22 atoms, 144 k-points, spin-polarised): 24 s (bands at 28 k-points) and 43 s (bands at 79 k-points) on 16 vCPUs (AMD EPYC).", "Together these used 92 vCPU-minutes."]}}